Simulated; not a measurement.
{"formula": "Cu3TaSe2S2", "space_group": "Cmm2", "property": "Seebeck coefficient against doping and temperature", "of": {"carriers": "holes"}, "method": {"name": "Boltzmann equation at a constant relaxation time, on HSE06's bands with spin–orbit coupling, as our own script fitted them to its levels and r²SCAN's", "program": "The DFT code and BoltzTraP2 26.3.1", "known_error": "In our only tests with gaps over 1 eV in r²SCAN, on three oxides and TiCoSb, whose gaps reach 2.2 eV, it fell short of all 14 measured coefficients, typically by a third."}, "notes": ["BoltzTraP2 interpolated the bands from 319 k-points that symmetry leaves distinct, and misses further points near the edges by about 1 meV.", "Each mass is that of one parabolic band with as many holes and the same conductivity or Seebeck coefficient.", "The values without an axis are for grains of all orientations side by side.", "While one sign of carrier conducts, the coefficient depends on how the relaxation time changes with energy, and not on its length. The second set of values has scattering in proportion to the density of states, which in doped crystals missed measurements by more, nearly always falling short, and sometimes had the wrong sign.", "Doping only moves the Fermi level in the static crystal's bands, which is crude at 10²¹ per cm³. Phonon drag and polarons are left out, and whether the crystal can be so doped or so heated isn't calculated.", "The remaining notes are on the crystal's structure and ground state.", "r²SCAN puts Cu's and Ag's filled d levels too high, so such a compound's gap is typically 0.6 to 1.1 eV too narrow, and can close."], "values": {"net_doping_per_cm3": [1e+18, 1e+19, 1e+20, 1e+21], "seebeck_coefficient_microvolt_per_K": {"300 K": [460, 271, 143, 70], "600 K": [628, 432, 256, 118], "900 K": [712, 514, 323, 153]}, "seebeck_coefficient_with_scattering_by_density_of_states_microvolt_per_K": {"300 K": [371, 180, 38, 30], "600 K": [491, 296, 124, 51], "900 K": [579, 382, 196, 71]}, "seebeck_coefficient_by_axis_microvolt_per_K": {"a": {"300 K": [457, 267, 132, 68], "600 K": [615, 419, 244, 112], "900 K": [700, 503, 312, 146]}, "b": {"300 K": [479, 291, 158, 71], "600 K": [645, 449, 268, 119], "900 K": [721, 524, 330, 155]}, "c": {"300 K": [447, 259, 138, 72], "600 K": [623, 428, 256, 121], "900 K": [713, 516, 325, 157]}}, "conductivity_over_relaxation_time_1e18_per_ohm_m_s": {"300 K": [0.04, 0.39, 3.4, 28], "600 K": [0.032, 0.32, 3.1, 26], "900 K": [0.027, 0.27, 2.7, 23]}, "conductivity_over_relaxation_time_by_axis_1e18_per_ohm_m_s": {"a": {"300 K": [0.047, 0.46, 3.8, 28], "600 K": [0.035, 0.35, 3.2, 26], "900 K": [0.028, 0.28, 2.7, 22]}, "b": {"300 K": [0.034, 0.34, 3.3, 31], "600 K": [0.032, 0.32, 3.2, 29], "900 K": [0.029, 0.29, 2.9, 26]}, "c": {"300 K": [0.04, 0.38, 3.0, 25], "600 K": [0.03, 0.29, 2.7, 24], "900 K": [0.025, 0.25, 2.4, 21]}}, "fermi_level_below_the_valence_band_top_eV": {"300 K": [-0.07, 0.0, 0.08, 0.24], "600 K": [-0.22, -0.1, 0.03, 0.22], "900 K": [-0.4, -0.23, -0.04, 0.18]}, "conductivity_mass_in_electron_masses": {"300 K": [0.7, 0.72, 0.84, 1.0], "600 K": [0.87, 0.88, 0.92, 1.1], "900 K": [1.0, 1.0, 1.1, 1.2]}, "seebeck_mass_in_electron_masses": {"300 K": [0.77, 0.81, 1.2, 2.4], "600 K": [1.4, 1.4, 1.7, 2.2], "900 K": [1.8, 1.8, 1.9, 2.1]}, "highest_power_factor_over_relaxation_time_1e10_W_per_m_K2_s": {"300 K": 14, "600 K": 37, "900 K": 55}, "doping_at_that_power_factor_per_cm3": {"300 K": 9e+20, "600 K": 9e+20, "900 K": 1e+21}, "seebeck_coefficient_at_that_power_factor_microvolt_per_K": {"300 K": 73, "600 K": 127, "900 K": 156}, "with_a_coefficient_of_at_least_100_microvolt_per_K": {"highest_power_factor_over_relaxation_time_1e10_W_per_m_K2_s": {"300 K": 12}, "doping_at_that_power_factor_per_cm3": {"300 K": 4e+20}, "seebeck_coefficient_at_that_power_factor_microvolt_per_K": {"300 K": 101}}, "gap_of_these_bands_eV": 2.56}, "structure": {"cell": {"a": 7.772, "b": 8.015, "c": 5.574}, "sites": [["Cu", "2a", 0, 0, 0], ["Cu", "4c", 0.25, 0.25, 0.4826], ["Ta", "2a", 0, 0, 0.4961], ["Se", "4d", 0.258, 0, 0.7446], ["S", "4e", 0, 0.2335, 0.2534]], "relaxed_in": "r²SCAN", "starting_structure": "a calculated one from the Materials Project"}, "ground_state": {"method": "r²SCAN", "program": "dft", "energy_above_hull_meV_per_atom": 0, "magnetic_order": "none"}, "notes_on_the_results": {"notes": ["The bands are r²SCAN's, corrected by a fit to HSE06's own levels at 50 k-points. Near the edges the fit misses a point that is left out of it by about 8 meV, on average.", "The bands have a gap of 2.56 eV, against a gap of 1.85 eV in r²SCAN with spin–orbit coupling.", "Within 0.3 eV of their top, the valence bands have maxima at the zone-boundary point k = (0, 1, 0.5) (one valley), at the zone-boundary point k = (0, 1, 0.5) (one valley, 0.08 eV lower) and at the zone-boundary point k = (0, 1, 0.5) (one valley, 0.15 eV lower). Here k is in the reciprocal axes of the conventional cell. Valleys with a barrier of under 15 meV between them count as one.", "The highest power factor is sought among the dopings of 10¹⁷ to 10²¹ per cm³ that give the coefficient the carriers' own sign, and leave the Fermi level within 0.5 eV of the gap. At 300 K its coefficient is under 100 μV/K in size, so the carriers' own conduction of heat would leave a poor thermoelectric."]}, "run_times": {"this_property": ["r²SCAN+SOC single point with band energies, 4 runs (8 atoms, 48 k-points): from 15 s (bands at 48 k-points) to 35 s (bands at 121 k-points) on 16 vCPUs (AMD EPYC), summing to 96 s.", "r²SCAN+SOC single point with band energies, 3 runs (8 atoms, 48 k-points): from 24 s (bands at 8 k-points) to 32 s (bands at 13 k-points) on 4 vCPUs (AMD EPYC), summing to 81 s.", "Gaussian-process model of a hybrid's correction to the bands, 4 runs: 2 to 4 s each on 4 vCPUs (AMD EPYC), summing to 11 s.", "HSE06+SOC single point with band energies, 3 runs (8 atoms, 3×3×3 k-mesh, light settings): from 89 s (bands at 12 k-points) to 2.4 min (bands at 18 k-points) on 16 vCPUs (AMD EPYC), summing to 5.7 min.", "BoltzTraP2, band interpolation and Boltzmann transport (8 atoms, 18 bands, 319 irreducible k-points): 10 s on 4 vCPUs (AMD EPYC).", "BoltzTraP2, band interpolation and search for valleys (8 atoms, 18 bands, 319 irreducible k-points): 5 s on 4 vCPUs (AMD EPYC).", "Together these used 2.1 vCPU-hours."]}}